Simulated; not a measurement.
{"formula": "BeSnN2", "space_group": "Pna2_1", "property": "large polarons", "method": {"name": "r²SCAN, by Fröhlich's model and Feynman's solution of it, from the band masses, the Born charges and the vibrations at Γ", "program": "dft", "known_error": "In our tests on six simple semiconductors and halides, the electrons' coupling lay within 20% of the value that follows from measurements in five (listed by Devreese, arXiv:cond-mat/0004497) and was half of it in CuCl (whose measured phonon we took from memory), and holes, edges of d or f bands and compounds of Pb, Bi or Po weren't tested."}, "notes": ["Spin–orbit coupling is left out. Where an edge is made of the levels of Sn, other than s levels, it can change that carrier's mass severalfold, and the other values change with the mass.", "Masses are in electron masses, at the polar phonons' energy from each band edge, and α is the Fröhlich coupling. The model leaves out short-range forces, which can trap a carrier whatever its α.", "The remaining notes are on the crystal's structure and ground state.", "The gap in r²SCAN is typically 20 to 30% too narrow, by our tests."], "values": {"electron_frohlich_coupling": 0.481, "electron_polaron_binding_meV": 42, "electron_polaron_mass_m_e": 0.27, "hole_frohlich_coupling": 1.05, "hole_polaron_binding_meV": 93, "hole_polaron_mass_m_e": 1.4, "mean_longitudinal_polar_phonon_meV": 87}, "structure": {"cell": {"a": 5.502, "b": 6.236, "c": 5.101}, "sites": [["Be", "4a", 0.0747, 0.1244, 0], ["Sn", "4a", 0.1036, 0.6223, 0.0032], ["N", "4a", 0.0527, 0.1014, 0.6532], ["N", "4a", 0.1032, 0.6472, 0.5959]], "relaxed_in": "r²SCAN", "starting_structure": "a guess, made by putting other elements into another crystal's structure, and relaxing or resizing it with learned potentials"}, "ground_state": {"method": "r²SCAN", "program": "dft", "energy_above_hull_meV_per_atom": 57, "magnetic_order": "none"}, "notes_on_the_results": {"notes": ["ε∞ is 6.05 and ε₀ is 11.5, and 1/ε∞ − 1/ε₀, as a mean over directions, is 0.0786. The longitudinal polar modes that screen most lie between 51 and 103 meV.", "Electrons, at Γ: the conductivity mass is 0.25, and α uses ⟨√m⟩² = 0.24. Summed over the polar modes, α is 0.48, and with a mean phonon of 87 meV the length √(ħ/2mω) is 13.6 Å. The polaron is bound by 42.4 meV, and its mass is 0.27.", "Holes, at Γ: the conductivity mass is 1.1, and α uses ⟨√m⟩² = 1.1. Summed over the polar modes, α is 1.05, and with a mean phonon of 87 meV the length √(ħ/2mω) is 6.3 Å. The polaron is bound by 93.1 meV, and its mass is 1.4. With the band's anisotropy, the coupling adds to the polaron's mass, to first order, as α = 1.29 would in a round band. By direction and band, the masses run from about 0.22 to 2.0 or more, so one mass stands for them only roughly.", "Each band within 0.12 eV of an edge is calculated out to 0.4 Å⁻¹ from it, and interpolated smoothly between the calculated directions. The conductivity mass is from the carriers' mean squared speed in those bands, by Boltzmann's weights. Their kT is set to two fifths of the phonons' energy, so that a parabolic band's current would be carried at that energy.", "For the coupling and the range of masses, a band is taken as a parabola in each direction, which understates α and the polaron's mass where it flattens further out. Where it doesn't reach the phonons' energy, the parabola is fitted where it comes nearest to that, and is rough. In the coupling, a split-off band counts by its Boltzmann factor at 300 K, or is left out if it's over 0.04 eV away and flat in some direction. A polaron's mass is the conductivity mass times the factor that Feynman's whole solution gives for the ellipsoid that best fits its band."]}, "run_times": {"this_property": ["r²SCAN DFPT Γ-point phonons, permittivity and Born charges with their ground state (16 atoms, 96 k-points, further k-points of its own for the field's response): 50 s on 16 vCPUs (AMD EPYC).", "r²SCAN single point with band energies (16 atoms, 54 k-points, bands at 56 k-points): 17 s on 4 vCPUs (AMD EPYC).", "Together these used 14 vCPU-minutes."]}}